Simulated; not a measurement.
{"formula": "CaCu3(P2O7)2", "space_group": "P2_1/c", "property": "magnetic ground state among collinear orders", "method": {"name": "r²SCAN", "program": "dft", "known_error": "On insulators without a U in our tests, it told rightly whether a magnet has a net moment or is an antiferromagnet in 124 of 135, missed measured ordered moments by 0.4 μB on average, and gave an order to 9 of 22 that really have none. Its competing phases and elements may have used any of our builds. Put on one zero, their energies agreed within 0.13 meV per atom in nine of ten, but about one magnetic run in fifty ended in another state."}, "notes": ["The moments are spins alone, and a site's is that within a sphere whose radius is about 0.4 of its atom's shortest bond.", "A label such as Cu1 counts that element's sites, in the structure's order."], "caution": "Some of these results are doubtful; see the notes after them.", "values": {"magnetic_order": "antiferromagnetic", "kind_of_order_is_decided_in_this_method": false, "net_moment_μB_per_formula_unit": 0.0, "site_moments_μB": {"Cu1": [0.73, -0.73], "Cu2": [0.74, -0.74], "O1": [0.05, -0.05], "O2": [0.05, -0.05], "O5": [0.05, -0.05], "O7": [0.04, -0.04]}, "list_of_orders": [{"order": "the ground state's order (spins opposed in all of the Cu1–Cu2 pairs at 3.14 Å, none at 4.71 Å, all of the Cu2–Cu2 pairs at 5.04 Å, none at 5.07 Å and all of the Cu1–Cu1 pairs at 6.07 Å)", "energy_meV_per_magnetic_atom": -1.2}, {"order": "spins opposed in all of the Cu1–Cu2 pairs at 3.14 Å, none at 4.71 Å, all of the Cu2–Cu2 pairs at 5.04 Å, all at 5.07 Å and all of the Cu1–Cu1 pairs at 6.07 Å", "energy_meV_per_magnetic_atom": -1.2}, {"order": "spins opposed in none of the Cu1–Cu2 pairs at 3.14 Å, all at 4.71 Å, all of the Cu2–Cu2 pairs at 5.04 Å, all at 5.07 Å and all of the Cu1–Cu1 pairs at 6.07 Å", "energy_meV_per_magnetic_atom": -0.8}, {"order": "parallel spins", "energy_meV_per_magnetic_atom": 0}]}, "structure": {"cell": {"a": 7.25, "b": 7.702, "c": 9.383, "beta": 109.84}, "sites": [["Ca", "2a", 0, 0, 0], ["Cu", "2b", 0.5, 0, 0], ["Cu", "4e", 0.3111, 0.1305, 0.4791], ["P", "4e", 0.0943, 0.0488, 0.6987], ["P", "4e", 0.3956, 0.7134, 0.1966], ["O", "4e", 0.1174, 0.5081, 0.8211], ["O", "4e", 0.1277, 0.1812, 0.5891], ["O", "4e", 0.1827, 0.6334, 0.1688], ["O", "4e", 0.2007, 0.0969, 0.8638], ["O", "4e", 0.3481, 0.6126, 0.6146], ["O", "4e", 0.4882, 0.72, 0.3699], ["O", "4e", 0.5004, 0.5918, 0.1236]], "relaxed_in": "r²SCAN", "starting_structure": "a calculated one from the Materials Project"}, "ground_state": {"method": "r²SCAN", "program": "dft", "energy_above_hull_meV_per_atom": 30}, "notes_on_the_results": {"notes": ["By their coarse meshes of k-points, the list's energies can be several meV off.", "The magnetic order is undecided, since the lowest states are too close to rank with confidence. One of them has a net moment of 1.0 μB per formula unit, and the values are for another. Spins are opposed in all of the Cu1–Cu2 pairs at 3.14 Å and in none of the Cu2–Cu2 pairs at 3.31 Å. The spins form (010) layers 1.0 to 1.8 Å apart, three up and three down.", "This is the lowest state found from 19 collinear starts. The list's distances and energies, per Cu, are from rougher runs with fewer k-points, on the structure relaxed from parallel spins. With the full k-points, and relaxed only where that promised a gain, this state lies 1.2 meV per Cu below parallel spins. Relaxing this order promised next to no gain, so its structure is the one to which the parallel start relaxed. The gap depends on the order: in r²SCAN and on the same k-points, another state, with a net moment of 1.0 μB per formula unit, has a gap that is 0.11 eV narrower. In the rougher runs, an opposed order at −1.2 meV per Cu has a gap in r²SCAN that is 0.27 eV wider than parallel spins'. The list leaves out further states, from −0.8 up.", "Without a U, the gap in r²SCAN of a compound with moments on an open d shell can be several times too narrow."]}}